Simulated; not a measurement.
{"formula": "GaIrS", "space_group": "Pmn2_1", "property": "infrared spectrum", "method": {"name": "r²SCAN, from the harmonic vibrations at Γ and the Born charges", "program": "dft", "known_error": "In our tests of r²SCAN on 200 measured infrared and Raman lines of 41 crystals, half of the frequencies were within 1.6% and nine in ten within 7%, soft ones worst, but no intensity was compared with a measurement."}, "notes": ["By symmetry, the optical modes are 3A2, seen in Raman spectra alone; and 5A1 + 2B1 + 5B2, seen in both Raman and infrared spectra.", "Only a few kinds of bond are examined in naming a mode's motion, so it may also stretch others.", "The lines are at their harmonic, transverse frequencies. Stability away from Γ wasn't calculated. Intensities are areas, averaged over directions and for a mole of the formula as it's written. A relative one has the largest as 100, and is null where symmetry forbids the line. Brackets give the direction of the field that is absorbed. Only the main shares of the kinetic energy are given.", "The values leave out spin–orbit coupling.", "The remaining notes are on the crystal's structure and ground state.", "With spin–orbit coupling a gap in r²SCAN is usually too narrow, so it needn't be nearer the real one than the gap without."], "caution": "Some of these results are doubtful; see the notes after them.", "structure": {"cell": {"a": 2.924, "b": 5.437, "c": 6.151}, "sites": [["Ga", "2a", 0, 0.0778, 0], ["Ir", "2a", 0, 0.2789, 0.3561], ["S", "2a", 0, 0.4225, 0.7376]], "relaxed_in": "r²SCAN", "starting_structure": "a calculated one from the Alexandria database"}, "values": {"infrared_active_lines": 12, "strongest_line_cm-1": 268, "its_intensity_km_per_mol": 155, "total_intensity_km_per_mol": 672, "highest_polar_longitudinal_frequency_cm-1": 419, "lines": [{"frequency_cm-1": 97, "symmetry": "A2", "relative_intensity": null, "raman_active": true, "kinetic_energy": "Ga 99%"}, {"frequency_cm-1": 112, "symmetry": "A2", "relative_intensity": null, "raman_active": true, "kinetic_energy": "Ir 92%"}, {"frequency_cm-1": 112, "symmetry": "B1 (∥ a)", "relative_intensity": 66, "raman_active": true, "kinetic_energy": "Ga 76%, Ir 22%"}, {"frequency_cm-1": 124, "symmetry": "A1 (∥ c)", "relative_intensity": 22, "raman_active": true, "kinetic_energy": "Ir 59%, Ga 34%"}, {"frequency_cm-1": 126, "symmetry": "B2 (∥ b)", "relative_intensity": 6, "raman_active": true, "kinetic_energy": "Ir 78%, Ga 21%"}, {"frequency_cm-1": 166, "symmetry": "A1 (∥ c)", "relative_intensity": 25, "raman_active": true, "kinetic_energy": "Ga 53%, Ir 46%"}, {"frequency_cm-1": 178, "symmetry": "B2 (∥ b)", "relative_intensity": 47, "raman_active": true, "kinetic_energy": "Ga 64%, Ir 32%"}, {"frequency_cm-1": 250, "symmetry": "A1 (∥ c)", "relative_intensity": 79, "raman_active": true, "kinetic_energy": "Ga 86%"}, {"frequency_cm-1": 268, "symmetry": "B2 (∥ b)", "relative_intensity": 100, "raman_active": true, "kinetic_energy": "Ga 80%, Ir 15%"}, {"frequency_cm-1": 290, "symmetry": "A1 (∥ c)", "relative_intensity": 2, "raman_active": true, "kinetic_energy": "S 89%", "motion": "stretches Ir–S"}, {"frequency_cm-1": 326, "symmetry": "A2", "relative_intensity": null, "raman_active": true, "kinetic_energy": "S 92%", "motion": "stretches Ir–S"}, {"frequency_cm-1": 331, "symmetry": "B1 (∥ a)", "relative_intensity": 80, "raman_active": true, "kinetic_energy": "S 87%", "motion": "stretches Ir–S"}, {"frequency_cm-1": 342, "symmetry": "B2 (∥ b)", "relative_intensity": 0, "raman_active": true, "kinetic_energy": "S 90%"}, {"frequency_cm-1": 380, "symmetry": "A1 (∥ c)", "relative_intensity": 3, "raman_active": true, "kinetic_energy": "S 91%", "motion": "stretches Ir–S"}, {"frequency_cm-1": 419, "symmetry": "B2 (∥ b)", "relative_intensity": 3, "raman_active": true, "kinetic_energy": "S 91%", "motion": "stretches Ir–S"}]}, "ground_state": {"method": "r²SCAN", "program": "dft", "energy_above_hull_meV_per_atom": 64, "magnetic_order": "none"}, "notes_on_the_results": {"notes": ["The second strongest line, at 331 cm⁻¹, is 80% as strong as the strongest, so a small error could make them change places.", "The Born charges, as means over directions and each element's atoms, are 2.92 for Ga, −3.66 for Ir and 0.74 for S. A line's dipole needn't follow from the mean Born charges, since their principal values run from 2.23 to 3.63 for Ga and from 0.12 to 1.63 for S.", "The remaining notes are on the crystal's structure and ground state.", "At its size, the gap in r²SCAN is typically 20 to 40% too narrow, by our tests, and can be under half the real one."]}, "run_times": {"this_property": ["r²SCAN DFPT Γ-point phonons, permittivity and Born charges with their ground state (6 atoms, 240 k-points, further k-points of its own for the field's response): 36 s on 16 vCPUs (Intel Xeon)."]}}